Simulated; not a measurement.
{"material": "amorphous Y₄₈Zr₃₀Al₂₂ oxide", "family": "amorphous high-κ oxides", "design": {"base": "Y", "second": "Zr", "second_percent": 30, "third": "Al", "third_percent": 22, "fourth": null, "fourth_percent": 0, "nitrogen": 0}, "nominal_atomic_percent": {"Al": 8.3, "O": 62.26, "Y": 18.11, "Zr": 11.32}, "method": "One cell of this glass, which learned potentials quenched from the melt and DFT then relaxed. One cell's values scatter about the glass's. Springs kept the hot anions from pairing. So fast a quench leaves more disorder than a real glass has, and the composition may really crystallise or unmix. VASP then calculated the cells in r²SCAN+rVV10 at one k-point, without spin. A cell counts as relaxed if no force is over 0.15 eV/Å. A learned potential proposes how the ions follow a strain or a field, and directions in which it slides are pinned. That can leave one cell's modulus a fifth too high. The moduli are Voigt's averages, an upper bound. Neighbours are counted within 1.32 times the cation's usual distance to its three nearest anions, and their means are over the cations. The mean bond length averages each kind of bond's median. The formation energy is from the elements' crystals and molecules, whose runs had their own cutoff and k-meshes, with no correction. The electrons' responses are plain r²SCAN's. The spectrum is of independent electrons on a finer mesh, with the empty bands raised by HSE06's shift. Tauc's line is fitted where α is 30,000 to 200,000 per cm, and no gap is given where it ends well below the cells' lowest transitions. The index is at 633 nm, from ε∞ in a finite field, with that spectrum's dispersion.", "check_against_measurements": {"summary": "Against measurements on dense films and bulk glasses of oxides and oxynitrides, this method's mean error, and its root-mean-square error in a change, were: density 1% low and 5% (45 cases); Young's modulus 18% low and 21% (29 cases); index 1% high and 3% (34 cases); dielectric constant κ 3% low and 37% (76 cases); Tauc gap 13% low and 23% (31 cases, and 1 with no value). Over amorphous materials of all sorts, they were 1% high and 2% for 50 bond lengths, and 1% high and 13% for 53 coordination numbers. No formation energy or thermal conductivity was compared.", "properties": {"density": {"bar": "met", "least_change_taken_as_resolved": "12%"}, "Young's modulus": {"bar": "missed, with an error in a change of 21% (23% among films), against a bar of 11% and 64% for predicting no change", "least_change_taken_as_resolved": "26%"}, "refractive index": {"bar": "missed, with an error in a change of 4.1% among films, against a bar of 3.5% and 19% for predicting no change", "least_change_taken_as_resolved": "7%"}, "dielectric constant κ": {"bar": "missed, with an error in a change of 37% (45% among films), against a bar of 15% and 90% for predicting no change", "least_change_taken_as_resolved": "57%"}, "Tauc gap": {"bar": "missed, with an error in a change of 23%, against a bar of 9% and 39% for predicting no change", "least_change_taken_as_resolved": "26%"}, "mean bond length": {"bar": "missed, with an error in a change of 2.7% among films, against a bar of 2% and 22% for predicting no change", "least_change_taken_as_resolved": "4%"}, "mean coordination number": {"bar": "missed, with an error in a change of 13% (15% among films), against a bar of 10% and 69% for predicting no change", "least_change_taken_as_resolved": "17%"}}}, "known_limit": "In the comparison with measurements, five of nine films with much La or Zr had a calculated κ of 1.6 to 1.8 times the measured one, though two of LaLuO₃ had a third too little. So a rise in κ that comes from adding either may not be real.", "atoms_in_the_cell": {"Al": 8, "O": 63, "Y": 18, "Zr": 12}, "density_g_per_cm3": 4.76, "youngs_modulus_gpa": 109.739, "mean_coordination": 5.763, "mean_bond_length_angstrom": 2.149, "formation_energy_ev_per_atom": -3.645, "static_dielectric_constant": 16.702, "refractive_index": 1.969, "tauc_gap_ev": 5.383, "bulk_modulus_gpa": 105.021, "shear_modulus_gpa": 41.384, "electronic_dielectric_constant": 3.768, "hse06_gap_between_levels_at_gamma_ev": 5.289, "failures": [], "structure_from_the_learned_potential": {"cubic_cell_side_angstrom": 11.109, "positions_angstrom": {"Al": [[2.362, 1.621, 9.001], [9.129, 8.111, 7.964], [10.321, 6.036, 1.383], [4.446, 9.164, 6.471], [8.23, 8.105, 10.871], [10.006, 3.379, 5.39], [5.897, 6.652, 10.027], [8.028, 4.436, 2.914]], "O": [[6.364, 5.121, 2.602], [7.248, 8.419, 3.627], [7.476, 6.824, 8.993], [1.928, 6.376, 9.008], [1.248, 0.154, 4.938], [2.375, 8.362, 4.153], [4.75, 7.862, 2.52], [9.927, 6.609, 8.387], [6.623, 1.443, 10.37], [0.087, 3.025, 6.906], [10.053, 5.08, 5.77], [0.077, 2.836, 4.19], [9.253, 5.646, 2.745], [8.364, 9.266, 1.058], [0.168, 7.328, 2.078], [6.614, 1.864, 7.744], [3.146, 1.518, 7.43], [8.075, 2.988, 1.917], [4.781, 3.228, 10.307], [4.172, 5.796, 4.302], [4.823, 7.231, 8.628], [0.226, 4.658, 1.091], [1.559, 5.809, 3.907], [9.28, 6.65, 0.079], [3.193, 0.849, 10.353], [7.071, 10.982, 5.279], [6.799, 4.992, 10.534], [5.426, 10.084, 7.62], [8.577, 3.073, 10.191], [4.117, 10.459, 5.334], [2.78, 8.291, 0.18], [10.381, 9.361, 7.497], [1.099, 10.343, 2.286], [2.122, 3.301, 9.47], [2.914, 8.416, 6.971], [10.565, 4.15, 9.234], [10.966, 9.742, 11.079], [8.042, 8.203, 6.569], [6.756, 5.392, 5.326], [1.652, 9.701, 9.118], [5.153, 7.76, 5.661], [5.922, 2.453, 5.049], [8.354, 3.462, 4.376], [8.166, 4.148, 7.998], [9.073, 0.632, 9.053], [5.626, 4.438, 7.742], [0.536, 1.204, 9.138], [6.854, 0.539, 1.767], [3.437, 4.923, 1.924], [8.645, 9.095, 9.41], [1.471, 2.105, 1.601], [5.59, 10.34, 10.721], [4.353, 5.9, 10.655], [4.004, 10.821, 1.721], [6.533, 7.738, 0.113], [10.224, 8.753, 4.506], [5.03, 2.687, 1.799], [10.172, 1.262, 0.848], [2.934, 2.722, 4.212], [8.897, 2.285, 6.372], [2.606, 5.034, 6.732], [9.235, 11.036, 3.518], [0.789, 7.085, 6.138]], "Y": [[5.141, 0.872, 6.455], [7.526, 1.329, 3.72], [4.702, 3.746, 3.775], [0.896, 9.267, 6.014], [0.029, 1.038, 2.915], [10.263, 9.274, 2.057], [1.735, 2.087, 5.832], [1.611, 3.894, 2.79], [6.386, 6.63, 7.109], [2.057, 10.328, 0.278], [2.651, 7.092, 2.168], [6.917, 10.709, 9.066], [0.478, 2.896, 10.953], [6.131, 9.406, 1.519], [2.911, 10.4, 3.589], [3.554, 4.769, 8.804], [0.432, 5.321, 7.527], [10.658, 6.583, 4.353]], "Zr": [[2.741, 6.646, 5.505], [8.295, 9.46, 4.926], [2.873, 8.008, 9.241], [8.274, 1.6, 0.563], [7.192, 3.581, 6.226], [4.866, 1.072, 0.427], [10.693, 10.38, 9.279], [9.687, 2.445, 8.277], [5.108, 4.521, 0.804], [6.558, 3.218, 9.281], [5.844, 6.88, 3.845], [8.877, 5.32, 9.619]]}}, "structure_relaxed_by_dft": {"cubic_cell_side_angstrom": 11.098, "positions_angstrom": {"Al": [[2.352, 1.608, 8.981], [9.122, 8.105, 7.951], [10.328, 6.038, 1.378], [4.435, 9.151, 6.474], [8.225, 8.095, 10.863], [9.998, 3.37, 5.385], [5.891, 6.644, 10.022], [8.028, 4.433, 2.887]], "O": [[6.37, 5.131, 2.589], [7.257, 8.404, 3.625], [7.466, 6.824, 8.992], [1.925, 6.355, 9.0], [1.249, 0.164, 4.926], [2.35, 8.351, 4.17], [4.724, 7.902, 2.535], [9.904, 6.595, 8.368], [6.605, 1.437, 10.364], [0.081, 3.02, 6.895], [10.029, 5.07, 5.766], [0.087, 2.843, 4.186], [9.26, 5.638, 2.735], [8.353, 9.285, 1.037], [0.181, 7.325, 2.086], [6.621, 1.842, 7.746], [3.16, 1.521, 7.423], [8.058, 2.984, 1.894], [4.767, 3.223, 10.303], [4.152, 5.816, 4.267], [4.821, 7.227, 8.622], [0.246, 4.66, 1.092], [1.556, 5.793, 3.916], [9.282, 6.648, 0.08], [3.169, 0.864, 10.353], [7.06, 10.979, 5.264], [6.788, 4.991, 10.516], [5.429, 10.063, 7.61], [8.548, 3.07, 10.177], [4.098, 10.445, 5.339], [2.762, 8.276, 0.188], [10.36, 9.36, 7.481], [1.102, 10.323, 2.288], [2.107, 3.294, 9.433], [2.909, 8.4, 6.976], [10.546, 4.134, 9.237], [10.956, 9.732, 11.083], [8.024, 8.197, 6.566], [6.718, 5.382, 5.308], [1.644, 9.686, 9.111], [5.134, 7.748, 5.66], [5.92, 2.447, 5.049], [8.352, 3.466, 4.356], [8.156, 4.138, 7.991], [9.059, 0.64, 9.091], [5.621, 4.425, 7.732], [0.536, 1.193, 9.107], [6.839, 0.533, 1.758], [3.443, 4.91, 1.923], [8.655, 9.08, 9.405], [1.493, 2.098, 1.605], [5.567, 10.336, 10.696], [4.346, 5.894, 10.648], [4.0, 10.818, 1.716], [6.531, 7.722, 0.124], [10.22, 8.753, 4.504], [5.041, 2.686, 1.818], [10.178, 1.274, 0.846], [2.945, 2.724, 4.21], [8.887, 2.28, 6.358], [2.61, 5.008, 6.718], [9.227, 11.031, 3.503], [0.787, 7.072, 6.141]], "Y": [[5.141, 0.869, 6.443], [7.516, 1.337, 3.703], [4.706, 3.763, 3.787], [0.899, 9.26, 6.003], [0.044, 1.038, 2.92], [10.243, 9.269, 2.057], [1.743, 2.097, 5.83], [1.616, 3.893, 2.793], [6.381, 6.633, 7.102], [2.054, 10.319, 0.282], [2.638, 7.079, 2.175], [6.914, 10.696, 9.054], [0.496, 2.891, 10.947], [6.109, 9.411, 1.501], [2.915, 10.376, 3.581], [3.557, 4.746, 8.789], [0.435, 5.308, 7.53], [10.648, 6.576, 4.357]], "Zr": [[2.742, 6.641, 5.509], [8.296, 9.46, 4.926], [2.872, 7.988, 9.241], [8.269, 1.575, 0.549], [7.192, 3.583, 6.215], [4.853, 1.091, 0.432], [10.681, 10.359, 9.278], [9.671, 2.437, 8.275], [5.113, 4.515, 0.81], [6.546, 3.203, 9.273], [5.837, 6.892, 3.831], [8.857, 5.312, 9.611]]}}, "run_times": ["melt and quench on the learned potential PET-MAD-S 1.6 (with VASP's single points, to correct its pressure), 6 runs (98 to 101 atoms): 7,141 to 10,897 s each on 4 vCPUs (AMD EPYC).", "r²SCAN+rVV10 relaxation in VASP, 6 runs (98 to 101 atoms): 291 to 909 s each on 16 vCPUs (AMD EPYC, Intel Xeon).", "r²SCAN response to a field in VASP, 4 runs (98 to 101 atoms): 1,328 to 2,577 s each on 16 vCPUs (AMD EPYC).", "r²SCAN+rVV10 force constants in VASP, 4 runs (98 to 101 atoms): 465 to 1,028 s each on 16 vCPUs (AMD EPYC).", "r²SCAN+rVV10 elastic constants in VASP, 6 runs (98 to 101 atoms): 778 to 1,103 s each on 16 vCPUs (AMD EPYC, Intel Xeon).", "HSE06 levels in VASP, 4 runs (98 to 101 atoms): 209 to 425 s each on 16 vCPUs (AMD EPYC).", "r²SCAN optical spectrum in VASP, 4 runs (98 to 101 atoms): 609 to 1,165 s each on 16 vCPUs (AMD EPYC)."]}